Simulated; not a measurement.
{"formula": "Fe4Co3", "space_group": "C2/m", "property": "orbital make-up of the electronic states", "method": {"name": "r²SCAN, with Löwdin's projections of the states", "program": "our DFT code", "known_error": "In our tests on 61 crystals, our DFT code and VASP agreed within 0.05 eV on a centre and 1 point on a share nine times in ten, but another choice of orbitals often changes a share by 10 to 60% of itself, and typically moves a centre by 0.1 eV, or by 0.3 for an early metal's d and 0.7 for a metal's p."}, "notes": ["Our DFT code projects the states on free atoms' orbitals, made orthogonal by Löwdin's method, and our own script averages over energy, so counts and shares are approximate.", "A shell's centre is the mean energy of the middle 80% of its filled states, over all its element's atoms, and its marks are the means around their 10% and 90% points. Its count includes its share of the bonds, so a formally empty shell has one too.", "Energies are from the Fermi level, and states are counted down to −12 eV. A shell may have gaps between its marks, so its centre is a mean and needn't be a level. Weight in a distant band can pull a mark far out, and the centre too.", "Densities of states are of both spins, and are converged to about 5%, except beside narrow peaks and in dips. Those at the Fermi level are averaged over about 0.1 eV, so beside a steep edge they take in its tail.", "The rest of the states lies in shells that aren't named, such as most elements' outer s, or in no orbital, as between the atoms. Most metals' empty p shells aren't projected on, so their neighbours' counts and shares take in part of that weight.", "The remaining notes are on the crystal's structure and ground state.", "r²SCAN puts the magnetic metals Cr, Fe and Co too low in energy beside many of their compounds, so one that has been made can seem unstable, most of all where that element is among its competing phases.", "r²SCAN can give a metal moments that are too large, or that the real one lacks, and can choose the wrong order."], "caution": "The crystal's structure or ground state is in some doubt; see the notes after the results.", "structure": {"cell": {"a": 9.019, "b": 2.828, "c": 6.348, "beta": 98.36}, "sites": [["Fe", "4i", 0.2889, 0, 0.8557], ["Fe", "4i", 0.4309, 0, 0.2869], ["Co", "2a", 0, 0, 0], ["Co", "4i", 0.1431, 0, 0.4296]], "relaxed_in": "r²SCAN", "starting_structure": "a calculated one from the Alexandria database"}, "values": {"filled_shells": {"Fe 3d": {"electrons_per_atom": 6.7, "centre_eV": -3.08, "lower_mark_eV": -5.2, "upper_mark_eV": -1.3}, "Co 3d": {"electrons_per_atom": 7.8, "centre_eV": -2.96, "lower_mark_eV": -5.0, "upper_mark_eV": -1.5}}, "states_at_the_fermi_level_per_eV_per_atom": 0.39, "mean_states_per_eV_per_atom_in_ranges_from_the_fermi_level": {"−1.5 to 0 eV": 0.63, "−0.3 to 0 eV": 0.34, "0 to 0.3 eV": 0.47, "0 to 1.5 eV": 0.89}, "shares_at_the_fermi_level_percent": {"Fe 3d": 47, "Co 3d": 30, "the rest": 23}, "states_at_the_fermi_level_per_eV_per_atom_of_its_element": {"Fe 3d": 0.32, "Co 3d": 0.28}}, "ground_state": {"method": "r²SCAN", "program": "our DFT code", "energy_above_hull_meV_per_atom": 36, "magnetic_order": "ferromagnetic"}, "notes_on_the_results": {"notes": ["Within 1.5 eV of the Fermi level the density of states, per eV and atom and averaged over about 0.1 eV, is highest (1.77) at the lower end of that range. Within 1.5 eV of the Fermi level it is lowest (0.32) at −0.50 eV.", "The remaining notes are on the crystal's structure and ground state.", "Another structure of this formula, one from Alexandria in space group I4/mmm, lies 29 meV per atom below the crystal."]}, "run_times": {"this_property": ["Our DFT code, r²SCAN single point with density of states (7 atoms, 1,014 k-points, 6,336-point k-mesh for the density of states, spin-polarised): 86 s on 16 vCPUs (AMD EPYC)."]}}